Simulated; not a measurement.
{"formula": "Na2Pd3O4", "space_group": "Immm", "property": "relaxed structure and formation energy", "method": {"name": "r²SCAN", "program": "dft", "known_error": "On oxides and halides in our tests, it missed measured formation enthalpies by 0.07 eV per atom and volumes by 1% on average. Its competing phases and elements may have used any of our builds. Put on one zero, their energies agreed within 0.13 meV per atom in nine of ten, but about one magnetic run in fifty ended in another state."}, "notes": ["A learned potential took the relaxation's first steps, and DFT finished it. No distortion of lower symmetry was looked for, except any that an order of spins or orbitals brings, so the crystal may be unstable against one.", "The hull is built from a list of measured and predicted phases of these elements, in the same method. Most of those were relaxed by a learned potential and then loosely by DFT, which in a few left the potential's cell as it was.", "In our tests the cohesive energies of 22 transition metals missed by 0.4 eV per atom on average, and a compound carries its elements' errors in proportion.", "A label such as Pd1 counts that element's sites, in the structure's order.", "The formation energy is relative to bcc Na, fcc Pd (ferromagnetic in r²SCAN, unlike the real metal; the moments lower that metal by about 10 meV per Pd atom) and O₂ molecules.", "Our list of phases has no other structure of this formula, so none was compared."], "caution": "Some of these results are doubtful; see the notes after them.", "values": {"formation_energy_eV_per_atom": -0.991, "energy_above_hull_meV_per_atom": 0, "cohesive_energy_eV_per_atom": 3.86, "band_gap_eV": 0.58, "gap_is_direct": true, "least_direct_gap_eV": 0.58, "density_g_per_cm3": 6.49, "volume_Å3_per_atom": 12.19, "magnetic_order": "none", "dimensions_of_bonding": 3, "is_polar": false, "nearest_neighbours_Å": {"Pd–O": 2.04, "Na–O": 2.35}, "neighbours": {"Na": "6 O (4 at 2.35 and 2 at 2.75 Å) [distorted NaO₆ trigonal prism]", "Pd1": "4 O at 2.06 Å, 2 Pd at 3.06 Å and 4 Na at 3.06 Å [PdO₄ square, angles 85 to 95°]", "Pd2": "4 O at 2.04 Å and 1 Pd at 2.81 Å [PdO₄ square, angles 83 to 97°]", "O": "3 Pd (2 at 2.04 and 1 at 2.06 Å) and 3 Na (2 at 2.35 and 1 at 2.75 Å)"}, "shortest_distances_of_other_pairs_Å": {"Na–Pd": 2.94, "Na–Na": 3.06}, "lowest_mixture_of_other_formulas": [{"formula": "NaPd3O4", "space_group": "Pm-3n", "share_of_atoms": 0.593, "formation_energy_eV_per_atom": -0.891, "structure_is_from": "the Materials Project"}, {"formula": "Na2PdO2", "space_group": "Immm", "share_of_atoms": 0.37, "formation_energy_eV_per_atom": -1.236, "structure_is_by_analogy": true}, {"formula": "Pd", "share_of_atoms": 0.037}], "energy_above_that_mixture_meV_per_atom": -5}, "measured": ["Measured: density 6.49 g/cm³ (orthorhombic, X-ray density, X-ray diffraction).", "Measured: density 6.5 g/cm³ (orthorhombic, X-ray density, X-ray diffraction)."], "structure": {"cell": {"a": 3.056, "b": 5.467, "c": 13.136}, "sites": [["Na", "4i", 0, 0, 0.2018], ["Pd", "2b", 0, 0.5, 0.5], ["Pd", "4j", 0.5, 0, 0.3932], ["O", "8l", 0, 0.2464, 0.3842]], "relaxed_in": "r²SCAN", "before_relaxation": {"source": "a calculated one from the Materials Project", "space_group": "Immm", "cell": {"a": 3.055, "b": 5.465, "c": 13.12}, "sites": [["Na", "4i", 0, 0, 0.2015], ["Pd", "2b", 0, 0.5, 0.5], ["Pd", "4j", 0.5, 0, 0.393], ["O", "8l", 0, 0.2468, 0.3839]]}}, "notes_on_the_results": {"notes": ["With a gap as narrow as this crystal's, r²SCAN can put the wrong valley lowest, as it does in Ge.", "Through its 6 O, Na shares edges with 6 Na and 6 Pd, and corners with 6 Pd. Through its 4 O, Pd1 shares edges with 4 Na, and corners with 4 Na and 8 Pd (Pd–O–Pd 114°). Through its 4 O, Pd2 shares edges with 4 Na and 2 Pd, and corners with 4 Na and 4 Pd (Pd–O–Pd 114°).", "The relaxed crystal is itself among the listed phases, one from the Materials Project, and the Materials Project or the COD lists a sample in its space group.", "No moments survive from a start with parallel spins.", "The band gap is direct, at the zone-boundary point k = (0.5, 0, 0.5). The conduction bands are as low at a point near k = (0.47, 0, 0), to within 0.01 eV. Here k is in the reciprocal axes of the conventional cell.", "In our tests on compounds of Rh, Ir, Pd, Pt or Au with oxygen or a halogen, so narrow a gap in r²SCAN was typically 45 to 65% narrower than HSE06's, which may itself be too wide."]}, "run_times": {"relaxation_and_ground_state": ["r²SCAN single point, 3 runs (9 atoms): from 6 s (96 k-points, spin-polarised) to 11 s (432 k-points) on 4 vCPUs, summing to 27 s.", "r²SCAN relaxation (9 atoms, 200 k-points, 5 steps): 11 s on 4 vCPUs (AMD EPYC).", "r²SCAN single point with band energies, 2 runs (9 atoms, 200 k-points): 6 s (bands at 13 k-points) and 16 s (bands at 194 k-points) on 4 vCPUs (AMD EPYC).", "Together these used 4.0 vCPU-minutes."]}}